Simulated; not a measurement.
{"material": "amorphous Si₀.₇B₀.₃O₁.₈₅ on GaN", "family": "amorphous insulators on GaN and silicon carbide", "design": {"channel": "GaN", "host": "Si", "guest": "B", "share": 0.3, "nitrogen": 0}, "what": "one cell of amorphous Si₀.₇B₀.₃O₁.₈₅", "formula": "B12O74Si28", "method": "Quenched from the melt with the learned potential PET-MAD, which also gave the vibrations, and relaxed with its cell in r²SCAN (our DFT code). The gap with vibrations is from one snapshot, so its difference from the gap at rest is noisy. A gap is at Γ. It passes over one filled level for every 20 anions, and up to as many empty ones that are spread over fewer than ten atoms. The optical permittivity is from r²SCAN in VASP.", "check_against_measurements": {"summary": "Barriers for holes were compared with 18 photoemission values from three groups, mostly of simple oxides on GaN. A change of insulator within one group's values was 0.63 eV off, against 1.03 eV for predicting no change, but among the metal oxides alone it was hardly better than predicting no change. Barriers for electrons failed the same check (1.6 eV off, no better than no change), and oxynitrides, the interface's own dipole and the other properties are unchecked.", "properties": {"barrier for holes": {"bar": "missed, with an error in a change of 0.63 eV, where 0.5 was allowed and predicting no change gives 1.03", "least_change_taken_as_resolved": "0.65 eV"}}, "failed": {"barrier for electrons": "an error in a change of 1.63 eV, against a bar of 0.50 and 1.60 for predicting no change"}}, "known_limit": "Against 12 measured cases on GaN and SiC, ten of this method's conduction edges were within about 0.8 eV, as often high as low. MgO's was about 3 eV too low, and that of an oxide of Al and Ti 1.5 eV too high. So a change in the barrier for electrons between insulators was no better than predicting none.", "caveats": ["By our own rule, a cell is partly crystallised if its cations' strongest Bragg peak is over half a perfect crystal's. Glassy ones have 0.15 to 0.4 of it, and some lie between.", "The hybrid's gaps of these glasses can miss those of real films by about 2 eV either way. Silica's is 9.9 eV against a measured 8.9 (Afanas'ev and Stesmans, 2000), and MgO's barriers on GaN are 2.3 eV for holes and 0.1 for electrons, against a measured 1.2 and 2.8 (Supardan and colleagues, 2019)."], "quench_ps": 13.8, "partly_crystallised": false, "density_g_cm3": 2.078, "optical_permittivity_zz": 2.067, "gap_ev": {"r2scan": 6.514, "hse06": 7.636, "dielectric_dependent_pbe0": 10.851, "dielectric_dependent_pbe0_with_vibrations": 10.332}, "cations": {"B": {"anions_around": 3.0, "median_bond_angstrom": 1.366}, "Si": {"anions_around": 4.0, "median_bond_angstrom": 1.62}}, "largest_force_left_ev_angstrom": 0.021, "structure_from_learned_potential": {"lattice_angstrom": [[11.807, 0.0, 0.0], [0.0, 11.807, 0.0], [0.0, 0.0, 11.807]], "sites_fractional": [["O", 0.3607, 0.0072, 0.4077], ["O", 0.1557, 0.1266, 0.6175], ["O", 0.0638, 0.3867, 0.7841], ["O", 0.6472, 0.4108, 0.6695], ["Si", 0.0069, 0.9097, 0.4979], ["Si", 0.8067, 0.7642, 0.5799], ["B", 0.9507, 0.3668, 0.8033], ["Si", 0.7831, 0.335, 0.1791], ["O", 0.5048, 0.1415, 0.3089], ["O", 0.9067, 0.5923, 0.3889], ["O", 0.192, 0.9961, 0.8005], ["Si", 0.6668, 0.6653, 0.9105], ["O", 0.5128, 0.9752, 0.569], ["O", 0.1555, 0.616, 0.9835], ["O", 0.7784, 0.1151, 0.9103], ["Si", 0.883, 0.7961, 0.8304], ["B", 0.4727, 0.6691, 0.6745], ["O", 0.2586, 0.4751, 0.8404], ["O", 0.2657, 0.7196, 0.405], ["B", 0.3279, 0.6223, 0.4021], ["O", 0.0269, 0.9306, 0.1877], ["Si", 0.0153, 0.0625, 0.1534], ["O", 0.3792, 0.8884, 0.8664], ["Si", 0.8047, 0.2479, 0.9329], ["O", 0.1795, 0.8332, 0.9481], ["O", 0.5887, 0.4738, 0.4524], ["Si", 0.4118, 0.0414, 0.2869], ["O", 0.8217, 0.2658, 0.0677], ["O", 0.613, 0.5793, 0.2555], ["O", 0.244, 0.318, 0.5241], ["O", 0.3736, 0.1476, 0.5873], ["O", 0.9914, 0.7329, 0.8836], ["O", 0.7705, 0.7507, 0.8915], ["Si", 0.2587, 0.2175, 0.6163], ["O", 0.6855, 0.55, 0.8387], ["O", 0.925, 0.2787, 0.8731], ["O", 0.3087, 0.3868, 0.1075], ["O", 0.6872, 0.8316, 0.5941], ["O", 0.9547, 0.0694, 0.031], ["Si", 0.2577, 0.938, 0.907], ["Si", 0.5761, 0.9474, 0.1335], ["Si", 0.7263, 0.4313, 0.7818], ["O", 0.6714, 0.8632, 0.1868], ["Si", 0.5569, 0.4743, 0.5865], ["O", 0.5834, 0.9223, 0.7776], ["O", 0.2849, 0.9459, 0.6052], ["O", 0.5131, 0.4842, 0.0772], ["O", 0.0331, 0.418, 0.4323], ["Si", 0.1924, 0.3551, 0.8275], ["O", 0.0422, 0.7411, 0.2284], ["Si", 0.4395, 0.3893, 0.1452], ["Si", 0.8545, 0.0115, 0.9578], ["Si", 0.5787, 0.1889, 0.2032], ["O", 0.9807, 0.028, 0.4328], ["O", 0.3913, 0.6205, 0.7389], ["O", 0.3182, 0.0898, 0.2006], ["O", 0.7871, 0.9314, 0.0445], ["Si", 0.5232, 0.5246, 0.3429], ["B", 0.0905, 0.544, 0.0453], ["O", 0.4275, 0.4249, 0.5882], ["Si", 0.1709, 0.9974, 0.6645], ["Si", 0.264, 0.5761, 0.7484], ["O", 0.88, 0.3641, 0.2706], ["B", 0.2157, 0.3734, 0.0411], ["O", 0.7836, 0.6324, 0.5404], ["O", 0.9218, 0.2216, 0.4358], ["O", 0.9978, 0.5898, 0.0998], ["Si", 0.5693, 0.878, 0.6469], ["O", 0.6644, 0.6428, 0.0451], ["O", 0.8726, 0.7626, 0.6994], ["O", 0.7093, 0.3283, 0.8734], ["Si", 0.9114, 0.3561, 0.4047], ["B", 0.9751, 0.8292, 0.1979], ["O", 0.6865, 0.2618, 0.2455], ["O", 0.4982, 0.2674, 0.1242], ["B", 0.0385, 0.6303, 0.2001], ["O", 0.6186, 0.0789, 0.1317], ["O", 0.5458, 0.9145, 0.0051], ["O", 0.2748, 0.0221, 0.0142], ["O", 0.8221, 0.436, 0.4796], ["Si", 0.6307, 0.5396, 0.1255], ["B", 0.8332, 0.5532, 0.4703], ["Si", 0.2982, 0.4423, 0.541], ["B", 0.2443, 0.0734, 0.1139], ["B", 0.7756, 0.8673, 0.1394], ["Si", 0.5134, 0.8649, 0.8827], ["O", 0.5495, 0.7307, 0.8789], ["O", 0.2104, 0.2986, 0.9522], ["O", 0.8907, 0.8361, 0.4974], ["O", 0.4398, 0.6298, 0.3763], ["B", 0.953, 0.1253, 0.376], ["O", 0.1385, 0.1155, 0.1335], ["O", 0.4534, 0.4238, 0.2786], ["Si", 0.0392, 0.5509, 0.3975], ["O", 0.2859, 0.5155, 0.4256], ["O", 0.7323, 0.4497, 0.1262], ["O", 0.8648, 0.4328, 0.7565], ["O", 0.9539, 0.1283, 0.2586], ["O", 0.471, 0.936, 0.2211], ["B", 0.156, 0.736, 0.4406], ["O", 0.1195, 0.4351, 0.0619], ["O", 0.1817, 0.6816, 0.7781], ["O", 0.8622, 0.8094, 0.1876], ["O", 0.5552, 0.6055, 0.6259], ["Si", 0.385, 0.0174, 0.5424], ["O", 0.0927, 0.5574, 0.2721], ["O", 0.1105, 0.8419, 0.4371], ["Si", 0.1256, 0.7186, 0.8979], ["O", 0.8944, 0.9316, 0.8536], ["O", 0.227, 0.5167, 0.6312], ["O", 0.0952, 0.6445, 0.4803], ["O", 0.0557, 0.9329, 0.6259], ["O", 0.2594, 0.2749, 0.7403], ["O", 0.4721, 0.7816, 0.6541]]}, "structure_after_r2scan": {"lattice_angstrom": [[11.909, 0.278, -0.362], [0.278, 11.869, -0.19], [-0.362, -0.19, 11.891]], "sites_fractional": [["O", 0.3647, 0.0214, 0.3992], ["O", 0.1541, 0.1379, 0.6076], ["O", 0.0648, 0.3777, 0.789], ["O", 0.6561, 0.4081, 0.6672], ["Si", 0.9915, 0.9054, 0.5055], ["Si", 0.797, 0.7584, 0.5865], ["B", 0.9558, 0.3612, 0.8131], ["Si", 0.7769, 0.3282, 0.1784], ["O", 0.5083, 0.15, 0.3054], ["O", 0.8937, 0.5839, 0.3858], ["O", 0.2046, 0.0087, 0.7863], ["Si", 0.6735, 0.659, 0.9199], ["O", 0.5018, 0.9645, 0.5711], ["O", 0.1731, 0.6354, 0.9866], ["O", 0.791, 0.1153, 0.9035], ["Si", 0.8789, 0.7814, 0.8398], ["B", 0.4704, 0.6658, 0.685], ["O", 0.2571, 0.4783, 0.8359], ["O", 0.2524, 0.7144, 0.4111], ["B", 0.3223, 0.6202, 0.4039], ["O", 0.059, 0.9229, 0.1979], ["Si", 0.028, 0.0516, 0.1597], ["O", 0.3775, 0.8808, 0.8644], ["Si", 0.815, 0.2461, 0.933], ["O", 0.1749, 0.8496, 0.9292], ["O", 0.5913, 0.4839, 0.4566], ["Si", 0.4179, 0.0508, 0.2836], ["O", 0.8225, 0.2624, 0.0685], ["O", 0.6073, 0.5864, 0.2609], ["O", 0.2491, 0.3207, 0.5222], ["O", 0.3711, 0.1453, 0.5907], ["O", 0.9988, 0.7258, 0.8802], ["O", 0.7817, 0.734, 0.9114], ["Si", 0.2584, 0.2221, 0.6135], ["O", 0.6904, 0.5436, 0.8465], ["O", 0.935, 0.2787, 0.886], ["O", 0.3054, 0.4086, 0.1137], ["O", 0.6748, 0.8224, 0.5998], ["O", 0.9537, 0.0476, 0.0423], ["Si", 0.2596, 0.9441, 0.8961], ["Si", 0.5756, 0.9492, 0.1351], ["Si", 0.7323, 0.4272, 0.7843], ["O", 0.684, 0.8777, 0.1908], ["Si", 0.5611, 0.4745, 0.5874], ["O", 0.576, 0.9177, 0.7833], ["O", 0.2756, 0.9522, 0.5837], ["O", 0.5048, 0.4927, 0.0803], ["O", 0.0315, 0.4107, 0.4273], ["Si", 0.1978, 0.3575, 0.827], ["O", 0.0391, 0.7356, 0.2432], ["Si", 0.438, 0.4005, 0.1458], ["Si", 0.8516, 0.0048, 0.9596], ["Si", 0.5725, 0.1923, 0.1985], ["O", 0.9578, 0.0144, 0.4293], ["O", 0.3943, 0.6189, 0.7481], ["O", 0.3264, 0.0982, 0.1901], ["O", 0.7724, 0.9397, 0.0385], ["Si", 0.5233, 0.5337, 0.3459], ["B", 0.1022, 0.5663, 0.0343], ["O", 0.4367, 0.422, 0.5828], ["Si", 0.1708, 0.0086, 0.6521], ["Si", 0.2687, 0.5765, 0.7472], ["O", 0.8747, 0.354, 0.2728], ["B", 0.2204, 0.3889, 0.0359], ["O", 0.7801, 0.6295, 0.5365], ["O", 0.9246, 0.215, 0.4363], ["O", 0.0093, 0.6148, 0.0834], ["Si", 0.559, 0.8697, 0.6523], ["O", 0.6611, 0.639, 0.0522], ["O", 0.8567, 0.7454, 0.7103], ["O", 0.7176, 0.3249, 0.8693], ["Si", 0.9118, 0.3482, 0.4058], ["B", 0.9913, 0.8355, 0.2062], ["O", 0.6861, 0.2553, 0.238], ["O", 0.4912, 0.2754, 0.121], ["B", 0.0335, 0.6306, 0.196], ["O", 0.6033, 0.0809, 0.1235], ["O", 0.541, 0.9031, 0.0105], ["O", 0.277, 0.0289, 0.0043], ["O", 0.8258, 0.4317, 0.4803], ["Si", 0.6235, 0.5428, 0.1314], ["B", 0.8295, 0.548, 0.4687], ["Si", 0.3054, 0.4418, 0.5367], ["B", 0.2479, 0.0763, 0.1056], ["B", 0.7812, 0.8857, 0.1383], ["Si", 0.5123, 0.8595, 0.8838], ["O", 0.5587, 0.7275, 0.8757], ["O", 0.2262, 0.3073, 0.9521], ["O", 0.8792, 0.8355, 0.519], ["O", 0.431, 0.6337, 0.3782], ["B", 0.9515, 0.1157, 0.377], ["O", 0.1403, 0.1088, 0.1287], ["O", 0.461, 0.4301, 0.2792], ["Si", 0.0261, 0.5407, 0.3882], ["O", 0.2909, 0.5119, 0.4221], ["O", 0.7208, 0.4448, 0.133], ["O", 0.8679, 0.4268, 0.7642], ["O", 0.9684, 0.1195, 0.2631], ["O", 0.4794, 0.9407, 0.2248], ["B", 0.1428, 0.7251, 0.4421], ["O", 0.1226, 0.4539, 0.0392], ["O", 0.1843, 0.6831, 0.7745], ["O", 0.8781, 0.8409, 0.1864], ["O", 0.5537, 0.6016, 0.6389], ["Si", 0.3789, 0.0184, 0.5354], ["O", 0.0657, 0.5413, 0.2609], ["O", 0.0905, 0.8294, 0.4485], ["Si", 0.133, 0.7266, 0.892], ["O", 0.8848, 0.9168, 0.8596], ["O", 0.2372, 0.5203, 0.6254], ["O", 0.0895, 0.6308, 0.4699], ["O", 0.0529, 0.9476, 0.6252], ["O", 0.2637, 0.278, 0.7387], ["O", 0.4638, 0.777, 0.6603]]}, "run_times": ["r²SCAN and HSE06 on the channel's crystal in our DFT code (4 atoms): 11 s on 16 vCPUs (Intel Xeon).", "melt, quench and vibrations of the glass with PET-MAD, 6 runs (114 atoms): 1,410 to 1,624 s each on 4 vCPUs (Intel Xeon).", "r²SCAN relaxation of the glass in our DFT code, 6 runs (114 atoms): 111 to 487 s each on 16 vCPUs (AMD EPYC, Intel Xeon).", "levels of the glass in our DFT code, once with HSE06 and twice with dielectric-dependent PBE0, 6 runs (114 atoms): 190 to 343 s each on 16 vCPUs (AMD EPYC).", "melt and quench of the insulator on the channel with PET-MAD, 10 runs (308 atoms): 949 to 1,938 s each on 16 vCPUs (AMD EPYC, Intel Xeon).", "r²SCAN relaxation of the stack in our DFT code, 10 runs (398 atoms): 405 to 682 s each on 16 vCPUs (AMD EPYC, Intel Xeon)."]}